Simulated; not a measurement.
{"formula": "CrRhSnO6", "space_group": "P4_2nm", "property": "Bader charges", "method": {"name": "r²SCAN+U (U = 1 eV on Cr), with Bader's analysis of the density", "program": "our DFT code", "known_error": "In our tests on over 100 crystals, our DFT code's and VASP's mean charges of an element differed by 0.01 e in the median, and by about 0.3 e at most, in perchlorates, where our DFT code's match a calculation with all the electrons."}, "notes": ["A Bader charge is not an oxidation state: in a salt it's usually smaller, and in an alloy it also counts how the atoms share the space.", "Our own script averages the atoms' charges, and gives any maximum of the density on a bond between two like atoms of a non-metal or metalloid to those atoms.", "Electrons between the atoms, as in an electride, count as an atom's unless the density has a maximum there.", "The values leave out spin–orbit coupling.", "The remaining notes are on the crystal's structure and ground state.", "The magnetic orders were compared without spin–orbit coupling, which is strong on Rh, and can change which is lowest.", "r²SCAN+U can choose the wrong magnetic order, or give one to a crystal that really has none."], "caution": "The crystal's structure or ground state is in some doubt; see the notes after the results.", "values": {"mean_charges_e": {"Cr": 2.05, "Rh": 1.77, "Sn": 2.6, "O": -1.07}, "mean_basin_volumes_Å3": {"Cr": 7.2, "Rh": 10.6, "Sn": 9.7, "O": 11.5}}, "structure": {"cell": {"a": 4.561, "c": 9.278}, "sites": [["Cr", "2a", 0, 0, 0], ["Rh", "2a", 0, 0, 0.335], ["Sn", "2a", 0, 0, 0.6681], ["O", "4c", 0.1853, 0.1853, 0.1645], ["O", "4c", 0.2015, 0.2015, 0.4964], ["O", "4c", 0.1981, 0.1981, 0.8411]], "relaxed_in": "r²SCAN+U (U = 1 eV on Cr)", "starting_structure": "a calculated one from the Alexandria database"}, "ground_state": {"method": "r²SCAN+U", "program": "our DFT code", "energy_above_hull_meV_per_atom": 67, "magnetic_order": "ferrimagnetic"}, "notes_on_the_results": {"notes": ["The remaining notes are on the crystal's structure and ground state.", "The crystal comes out as a metal with its U, which suits insulators: a U favours moments, and an order of charges or orbitals that would open a gap can be missed."]}, "run_times": {"this_property": ["Our DFT code, r²SCAN+U single point with Bader charges (18 atoms, 486 k-points, spin-polarised): 57 s on 16 vCPUs (AMD EPYC)."]}}